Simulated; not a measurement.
{"formula": "Ag2CdSiSe3S", "space_group": "Cm", "property": "point defect", "of": {"defect": "Co on Cd's site"}, "method": {"name": "r²SCAN+rVV10 supercell at one k-point, searched from several starting structures in PBEsol, corrected for its size, and set against HSE06's band edges", "program": "VASP 6.6.1, with our DFT code for the band edges and the permittivity, and pydefect 0.10.1 for the correction", "known_error": "Twenty-nine levels of Ti to Cu, nearly all in tetrahedral semiconductors, were 0.2 eV from measured ones on average, but both in gaps of over 3.5 eV were 0.8 too high; formation energies were 0.5 eV off for Schottky and Frenkel pairs, nearly all in halides, and a like calculation of neutral oxygen vacancies was 0.8 eV off."}, "notes": ["Charges from +3 to −3 were calculated, in a supercell of 48 atoms whose images lie 10.8 Å apart. There, at one mean-value k-point, away from Γ, VASP relaxed 35 defect structures with PBEsol, and then, with r²SCAN+rVV10, the best at each charge that the defect held. A relaxation stops, often at its first step in the second functional, once it is predicted to gain under 4 meV more in the first or 8 meV in the second, and that gain is counted. One that runs out of steps may have up to 50 meV left. The size correction (after Kumagai and Oba) uses a static permittivity of 8.9 to 10.6 by axis.", "Only the nearest neighbours are listed, so longer bonds may be left out.", "The remaining notes are on the crystal's structure and ground state.", "r²SCAN+rVV10 puts Cu's and Ag's filled d levels too high, so such a compound's gap is typically 0.6 to 1.1 eV too narrow, and can close."], "caution": "Some of these results are doubtful; see the notes after them.", "values": {"host_band_gap_eV": 1.52, "stable_charges": [0, -1], "further_charges_may_be_stable": true, "transition_levels": [{"charges": "0/-1", "above_valence_band_eV": 1.13, "below_conduction_band_eV": 0.39}], "formation_energy_with_fermi_level_at_valence_band_top_eV": {"0": 0.53, "-1": 1.66}, "formation_energy_with_fermi_level_in_mid_gap_eV": 0.53, "growth_for_these_energies": {"favours_the_defect": "most", "chemical_potentials_from_elements_at_0_K_eV": {"Co": -0.28, "Cd": -1.09}, "in_equilibrium_with": ["the phases into which the crystal would decompose, in its place", "solid Cd₄SiSe₆ from the Materials Project", "solid CoSe₂ from the Materials Project", "solid CoSi from the Materials Project"]}, "unpaired_electrons": {"0": 3, "-1": 2}, "capture_of_a_carrier": {"charge_before": -1, "captures": "hole", "zero_phonon_line_eV": 1.13, "relaxation_energy_eV": 0.12, "mean_phonon_energy_meV": null, "huang_rhys_factor": null, "classical_barrier_to_nonradiative_capture_eV": null, "emission_peak_if_radiative_eV": 1.01, "emission_width_at_300_K_eV": 0.19}}, "structure": {"cell": {"a": 8.05, "b": 8.149, "c": 7.134, "beta": 123.69}, "sites": [["Ag", "4b", 0, 0.2303, 0], ["Cd", "2a", 0.5122, 0, 0.4839], ["Si", "2a", 1.0114, 0, 0.4836], ["Se", "2a", 0.6703, 0, 0.2408], ["Se", "4b", 0.1157, 0.2221, 0.7178], ["S", "2a", 0.1257, 0, 0.2758]], "relaxed_in": "r²SCAN+rVV10", "starting_structure": "a calculated one from the Open Quantum Materials Database"}, "ground_state": {"method": "r²SCAN+rVV10", "program": "our DFT code", "energy_above_hull_meV_per_atom": 43, "magnetic_order": "none"}, "notes_on_the_results": {"notes": ["Aligned by the mean electrostatic potential, HSE06's valence-band top lies 0.39 eV below r²SCAN+rVV10's, and its conduction-band bottom 0.25 eV above r²SCAN+rVV10's, whose gap is 0.88 eV with the supercell's settings. Unless it is said below, a deep level stays put while those edges move, so its depth changes by that edge's shift.", "It isn't clear whether one of its orbitals shifts with a band edge from r²SCAN to HSE06, which leaves its donor level (between 1.04 and 1.52 eV below the conduction-band bottom) unsettled.", "At a charge of 0, with three unpaired electrons and 84% of the atoms' spin on one Co, it has 1 S at 2.28 Å and 3 Se at 2.41 to 2.50 Å, where Cd had 1 S at 2.60 Å and 3 Se at 2.66 Å, and lies 0.3 Å off the site. At a charge of −1, with two unpaired electrons and 96% of the atoms' spin on one Co, it has 1 S at 2.26 Å and 3 Se at 2.42 to 2.49 Å, where Cd had 1 S at 2.60 Å and 3 Se at 2.66 Å, and lies 0.3 Å off the site.", "These energies put the crystal 43 meV per atom above its competing phases of other formulas, so it is taken as level with them, which narrows the chemical potentials' range or fixes them.", "At a charge of −1 the defect can capture a hole from the valence-band top, which frees 1.13 eV. The atoms then move, by 1.6 amu^½ Å in mass-weighted distance, and give 0.12 eV to phonons, so the emission peaks at 1.01 eV. Of that relaxation, 0.07 eV is the correction for the cell's size, mostly for the ions' polarisation beyond it. The motion and its forces are only those within the cell. They relax too little within the cell for the phonons' energy to be told from noise, but by a classical estimate the band is 0.19 eV wide at half its height at 300 K. As it came, that energy is 33 meV, for a Huang–Rhys factor of 3.7, which is only for information. The two states' parabolas cross 2.1 eV up, which is the classical barrier to capture without light. Any error in HSE06's gap passes into these energies. This isn't the light of a transition within Co's own d or f shells, which wasn't calculated. With so little relaxation the barrier can't be told from noise either. In our tests in GaN, this method's emission peaks were 0.15 to 0.9 eV too low.", "At a charge of +3 at least one starting structure didn't settle, or rearranged the whole cell, and is left out. Where Co has a partly filled d or f shell, its levels are less sure, since r²SCAN misplaces such a shell.", "These further numbers aren't settled. A state at a charge of +1 isn't counted, since a carrier is too loosely held for this method to be trusted on its energy. If it is counted, then by r²SCAN+rVV10's own states, at +3, +2, +1, 0, −1, −2 and −3, (+1/0) lies 0.09 eV above the valence-band top. A carrier in a wide orbital is counted from its band edge there, and moves with it from r²SCAN to HSE06. The energy of so spread a hole depends on the cell. At its one k-point, the perfect crystal's highest filled level lies 0.16 eV below the valence-band top.", "With the Fermi level at the valence-band top, the formation energy is 2.41 eV at a charge of +3 and 7.76 eV at −3. By these runs those charges are never stable, and in a larger cell the defect may not keep them."]}, "run_times": {"this_property": ["Our DFT code, r²SCAN single point, 2 runs (8 atoms): 14 s (60 k-points) and 16 s (200 k-points) on 4 vCPUs.", "Our DFT code, r²SCAN single point with band energies, 3 runs (8 atoms): from 15 s (128 k-points, bands at 10 k-points) to 46 s (128 k-points, bands at 173 k-points) on 4 vCPUs, summing to 81 s.", "Our DFT code, HSE06 single point with band energies (8 atoms, 75 k-points, bands at 2 k-points): 1.7 min on 16 vCPUs (AMD EPYC).", "Our DFT code, r²SCAN DFPT Γ-point phonons, permittivity and Born charges with their ground state (8 atoms, 128 k-points, 432-point k-mesh for the density and further k-points of its own for the field's response): 2.0 min on 16 vCPUs (AMD EPYC).", "pydefect, finite-size charge corrections, 40 runs: 2 to 3 s each on 4 vCPUs (AMD EPYC), summing to 1.7 min.", "Its runs, timed or not, include those on the perfect crystal, and any on an element, but not those behind its hull of competing phases."]}}